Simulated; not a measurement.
{"formula": "PbSe", "space_group": "Fm-3m", "property": "point defect", "of": {"defect": "Br on Se's site"}, "method": {"name": "r²SCAN+rVV10 supercell at one k-point, searched from several starting structures in PBEsol, corrected for its size, and set against HSE06's band edges", "program": "VASP 6.6.1, with our DFT code for the band edges and the permittivity, and pydefect 0.10.1 for the correction", "known_error": "Twenty donors' levels were 0.15 eV from measured ones on average, but the seven deeper than 0.1 eV were 0.4 off and the worst 1.4; formation energies were 0.5 eV off for Schottky and Frenkel pairs, nearly all in halides, and a like calculation of neutral oxygen vacancies was 0.8 eV off."}, "notes": ["Charges from +1 to −1 were calculated, in a supercell of 54 atoms whose images lie 13.0 Å apart. There, at one mean-value k-point, away from Γ, VASP relaxed nine defect structures with PBEsol, and then, with r²SCAN+rVV10, the best at each charge that the defect held. A relaxation stops, often at its first step in the second functional, once it is predicted to gain under 4 meV more in the first or 8 meV in the second, and that gain is counted. One that runs out of steps may have up to 50 meV left. The size correction (after Kumagai and Oba) uses a static permittivity of over 200.", "Only the nearest neighbours are listed, so longer bonds may be left out.", "The remaining notes are on the crystal's structure and ground state.", "Without spin–orbit coupling, the gap in r²SCAN+rVV10 of a compound of Pb, Bi or Po can be far wider than the real one, as it is in PbTe and Bi₂Te₃.", "With spin–orbit coupling a gap in r²SCAN+rVV10 is usually too narrow, so it needn't be nearer the real one than the gap without."], "caution": "Some of these results are doubtful; see the notes after them.", "values": {"host_band_gap_eV": 0.72, "stable_charges": [1, 0], "further_charges_may_be_stable": true, "transition_levels": [{"charges": "+1/0", "above_valence_band_eV": 0.72, "below_conduction_band_eV": 0.0, "kind": "shallow donor"}], "formation_energy_with_fermi_level_at_valence_band_top_eV": {"+1": -0.47, "0": 0.25}, "formation_energy_with_fermi_level_in_mid_gap_eV": -0.11, "growth_for_these_energies": {"favours_the_defect": "most", "chemical_potentials_from_elements_at_0_K_eV": {"Br": -1.58, "Se": -1.34}, "in_equilibrium_with": ["elemental Pb", "solid PbBr₂ from the Materials Project"]}}, "structure": {"cell": {"a": 6.14}, "sites": [["Pb", "4a", 0, 0, 0], ["Se", "4b", 0.5, 0.5, 0.5]], "relaxed_in": "r²SCAN+rVV10", "starting_structure": "a calculated one from the Materials Project"}, "ground_state": {"method": "r²SCAN+rVV10", "program": "our DFT code", "energy_above_hull_meV_per_atom": 0, "magnetic_order": "none"}, "notes_on_the_results": {"notes": ["Aligned by the mean electrostatic potential, HSE06's valence-band top lies 0.11 eV below r²SCAN+rVV10's, and its conduction-band bottom 0.04 eV above r²SCAN+rVV10's, whose gap is 0.57 eV with the supercell's settings. Spin–orbit coupling is left out, and may narrow that gap by up to about 1 eV. Unless it is said below, a deep level stays put while those edges move, so its depth changes by that edge's shift.", "The level (+1/0) is shallow: no deeper state of its electron was found by a search that began in PBEsol, and a hydrogen-like model with a calculated band mass of 0.17 free-electron masses binds it by under 0.01 eV.", "At a charge of +1, it has 6 Pb at 3.23 Å, where Se had 6 Pb at 3.07 Å.", "At a charge of −1 the extra electrons spread widely from each of the search's usual starting structures that settled in PBEsol, whose conduction band lies too low. So three distorted starting structures were relaxed again at a k-point where that band lies 0.86 eV higher. None gave a settled structure with those electrons localised in the gap. A DX centre isn't ruled out.", "Br₂ is taken as no richer than at 1000 K and 1 bar, and all else is at 0 K. With the Fermi level less than 0.47 eV above the valence-band top its energy is below zero, so it would form until it had pushed the Fermi level back.", "The remaining notes are on the crystal's structure and ground state.", "The crystal's relaxation began in space group Pnma with 8 atoms in the primitive cell, and ended within 0.03 Å of the higher symmetry of space group Fm-3m.", "An estimate puts this formula's other structure higher. It rests on a stored DFT result in our DFT code's r²SCAN+rVV10."]}, "run_times": {"this_property": ["Our DFT code, r²SCAN single point, 2 runs (2 atoms): 3 s (6×6×6 k-mesh) and 4 s (9×9×9 k-mesh) on 4 vCPUs (AMD EPYC).", "Our DFT code, r²SCAN single point with band energies, 3 runs (2 atoms, 7×7×7 k-mesh): from 3 s (bands at 73 k-points) to 4 s (bands at 4 k-points) on 4 vCPUs (AMD EPYC), summing to 10 s.", "Our DFT code, HSE06 single point (2 atoms, 6×6×6 k-mesh): 6 s on 16 vCPUs (AMD EPYC).", "Our DFT code, r²SCAN DFPT Γ-point phonons, permittivity and Born charges with their ground state (2 atoms, 9×9×9 k-mesh, further k-points of its own for the field's response): 20 s on 4 vCPUs (AMD EPYC).", "Our DFT code, r²SCAN DFPT Γ-point phonons with their ground state (2 atoms, 14×14×14 k-mesh): 7 s on 16 vCPUs (AMD EPYC).", "pydefect, finite-size charge corrections, 8 runs: 2 s each on 4 vCPUs (AMD EPYC), summing to 16 s.", "Its runs, timed or not, include those on the perfect crystal, and any on an element, but not those behind its hull of competing phases."]}}